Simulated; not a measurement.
{"material": "amorphous C₅₆Si₄₄ at 2.352 g/cm³", "nominal_atomic_percent": {"C": 56.0, "Si": 44.0}, "how_its_cells_were_made": "Learned potentials (NEPs) cooled 6 melts of about 100 atoms (starting temperature 3400 to 3600 K) at 7.6 to 130 K/ps, at the stated density. Of several coolings of each, the amorphous one of lowest energy was annealed by the learned potential PET-MAD. The amorphous ones were 6 from the NEP fitted to PBEsol. VASP, in r²SCAN+rVV10 without spin, then relaxed each glass's atoms at 0 K. Springs hindered gas molecules from forming while it was hot. The density is an input. So fast a quench leaves far more dangling bonds than a real film has, and the composition may really crystallise or unmix.", "cells": 6, "density": {"method": "It's an input.", "g_per_cm3": 2.35}, "pressure": {"method": "The static pressure at that density, in r²SCAN+rVV10 by our DFT code.", "known_error": "It was within 1.5 GPa of VASP's in 19 films. It depends on the quench, and isn't a prediction of a deposited film's stress.", "gpa": -8.2}, "thermal_conductivity": {"method": "Calculated by the harmonic theory of Allen and Feldman, in r²SCAN+rVV10 without spin, by our plane-wave PAW DFT code. That relaxed each cell's atoms again at its volume, to 0.003 eV/Å, and found its force constants by perturbation theory, at 500 eV and the k-point (¼, ¼, ¼). They were interpolated to 4×4×4 wavevectors, with the long-ranged forces of the Born charges. Those forces are left out in cells 2, 3, 4, 5 and 6, where the filled and empty levels at that k-point, which may be a defect's, lie within 0.5 eV, and the levels there are smeared by 0.05 eV. A mode's diffusivity sums its couplings to the others by the heat flux, and we gave that sum's delta function a Gaussian's standard deviation of 1.7 meV, which is four spacings of the lower half of the modes. The modes have Bose–Einstein statistics, and the structure is frozen at every temperature. Anharmonicity, the long free paths of sound waves, any electrons' heat and a film's interfaces are left out.", "known_error": "It failed its check, and can read far too low. For 17 films of silicon nitride, silicon and carbon at room temperature, it gave a median 0.7 of the measured value, and 0.4 to 1.0 for eight in ten. It told them apart no better than one constant does. Hydrogenated silicon came out at a third of the measured value, and a bulk diamond-like carbon at under a tenth. Three carbon films read 0.8 to 1.5 at room temperature, and 0.4 to 0.9 at 100 K.", "numerical_tests": "In tests on ten networks' cells, more k-points moved the value at 300 K by 1% or less, and the Born charges' forces by up to 3%. Twice the atoms raised silicon's by 11%. VASP's force constants, with our own sum, agreed within about 1% in one cell.", "cautions": ["Some of these results are doubtful; see the notes after them."], "at_300_k_w_per_m_k": 1.08, "its_standard_error_over_the_cells": 0.02, "by_cell_at_300_k_w_per_m_k": {"1": 1.16, "2": 1.05, "3": 1.08, "4": 1.08, "5": 1.07, "6": 1.05}, "thermal_diffusivity_at_300_k_mm2_per_s": 0.592, "by_temperature_w_per_m_k": {"100 K": 0.443, "150 K": 0.698, "200 K": 0.877, "250 K": 0.999, "300 K": 1.08, "400 K": 1.18, "500 K": 1.24, "600 K": 1.27}, "notes_on_the_results": {"cautions": ["In cell 4, halving or doubling the Gaussian changes the value at 300 K by 10%.", "In every cell, halving or doubling the Gaussian changes the value at 100 K by 18 to 22%."]}}, "minimum_thermal_conductivity": {"method": "Cahill and Pohl's formula, for comparison, with the speeds of sound from Voigt's averages of VASP's r²SCAN+rVV10 elastic constants. For those a learned potential proposed how the ions follow a strain.", "known_error": "For 17 films, the value at 300 K was a median 0.75 of the measured one, and 0.55 to 1.5 for eight in ten. It told them apart no better than one constant does.", "longitudinal_and_transverse_speeds_km_per_s": [9.68, 6.13], "at_300_k_w_per_m_k": 1.5, "at_high_temperature_w_per_m_k": 2.2}, "thermodynamics": {"method": "Our harmonic sums over the same r²SCAN+rVV10 modes of our DFT code, at constant volume.", "known_error": "They weren't checked against measurements. They leave out anharmonicity, expansion, the glass transition and the configurational entropy.", "heat_capacity_j_per_g_k": {"100 K": 0.178, "150 K": 0.355, "200 K": 0.521, "250 K": 0.662, "300 K": 0.777, "400 K": 0.941, "500 K": 1.04, "600 K": 1.11}, "vibrational_entropy_at_300_k_j_per_k_and_mole_of_atoms": 10.9, "zero_point_energy_mev_per_atom": 102.0}, "vibrations": {"method": "Our sums over the same harmonic r²SCAN+rVV10 modes and Allen–Feldman diffusivities of our DFT code, with the cells pooled. A participation ratio is 1 where all atoms share a mode's energy equally.", "known_error": "They weren't checked against measurements. In four cells of various glasses, VASP's wavenumbers agreed within about 5 cm⁻¹ (root mean square). So small a cell describes the lowest band poorly, and overstates a localised mode's participation ratio.", "columns": ["per cent of the modes", "their mean diffusivity in mm²/s", "per cent of the conductivity at 300 K", "their mean participation ratio at Γ", "per cent of the infrared intensity at Γ, by the Born charges of cell 1"], "by_wavenumber_per_cm": {"0 to 100": [0.8, 3.974, 8.8, 0.06, 0.0], "100 to 200": [6.3, 1.254, 21.5, 0.33, 0.9], "200 to 300": [13.3, 0.782, 26.1, 0.42, 1.4], "300 to 400": [15.4, 0.654, 22.8, 0.43, 2.7], "400 to 500": [12.2, 0.499, 12.0, 0.44, 4.0], "500 to 600": [11.6, 0.261, 5.0, 0.35, 9.8], "600 to 700": [11.0, 0.129, 1.9, 0.22, 17.1], "700 to 800": [10.9, 0.1, 1.2, 0.17, 26.1], "800 to 900": [8.3, 0.068, 0.5, 0.11, 14.7], "900 to 1000": [5.5, 0.044, 0.2, 0.07, 13.2], "1000 to 1100": [1.9, 0.019, 0.0, 0.03, 7.7], "1100 to 1200": [0.6, 0.002, 0.0, 0.03, 0.3], "1200 to 1300": [0.5, 0.004, 0.0, 0.03, 0.9], "1300 to 1400": [0.8, 0.003, 0.0, 0.02, 1.3], "1400 to 1500": [0.6, 0.003, 0.0, 0.03, 0.0], "1600 to 1700": [0.1, 0.0, 0.0, 0.02, 0.0], "1700 to 1800": [0.1, 0.0, 0.0, 0.02, 0.0], "1900 to 2000": [0.1, 0.0, 0.0, 0.02, 0.0]}}, "notes_on_the_results": {"remarks": ["The cells that count have small voids, as 3% of their volume lies over 2.5 Å from any atom."]}, "run_times": ["r²SCAN+rVV10 relaxation, perturbation theory with a field and Allen–Feldman sums in our DFT code (100 atoms): 600 s on 16 vCPUs (AMD EPYC).", "r²SCAN+rVV10 relaxation, perturbation theory and Allen–Feldman sums in our DFT code, 5 runs (100 atoms): 459 to 919 s each on 16 vCPUs (AMD EPYC)."]}